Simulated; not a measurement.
{"formula": "ScFeCoB2", "space_group": "I-4m2", "property": "magnetocrystalline anisotropy and orbital moments", "method": {"name": "r²SCAN with spin–orbit coupling, in the projected form, by second variation, summed by tetrahedra", "program": "dft", "known_error": "On 20 ferromagnetic metals in our tests, given their measured structures and orders, it had the measured easy direction for 16 and the anisotropy constant within a factor of two for 10, but another order can reverse its sign. r²SCAN has no unique form for spins that can tilt. On 60 random magnets with small cells, in the DFT code but with smearing, older PAW data and coarser k-meshes, the spin–orbit part in its multicollinear form, which we trust less, differed from the projected form's by a median of 21%, and had the other sign for 6. In the projected form, second variation came within 10% of self-consistent runs for 56 of the 58 of those that had both."}, "notes": ["These values belong to the calculated collinear order, which may well not be the real one, and another order would have others.", "The anisotropy field is 2K/M, the magnetic hardness is √(K/μ₀M²), and the bound on the energy product is for a coercivity as large as that field.", "The anisotropy is for 0 K, and includes the dipolar energy. We haven't tested the orbital moments against measurements.", "The remaining notes are on the crystal's structure and ground state.", "r²SCAN puts the magnetic metals Cr, Fe and Co too low in energy beside many of their compounds, so one that has been made can seem unstable, most of all where that element is among its competing phases.", "r²SCAN can give a metal moments that are too large, or that the real one lacks, and can choose the wrong order."], "values": {"anisotropy_constant_MJ_per_m3": 0.83, "anisotropy_energy_meV_per_magnetic_atom": 0.13, "easy_axis": "c", "direction_is_clear_of_the_k_point_error": true, "anisotropy_field_T": 3.5, "magnetic_hardness_parameter": 1.69, "bound_on_the_energy_product_kJ_per_m3": 72, "spin_magnetisation_T": 0.6, "orbital_moments_μB": {"spins along c": {"Sc": 0.003, "Fe": 0.037, "Co": 0.022}, "spins along a": {"Sc": -0.004, "Fe": 0.041, "Co": 0.038}}}, "structure": {"cell": {"a": 3.392, "c": 8.93}, "sites": [["Sc", "2a", 0, 0, 0], ["Fe", "2c", 0, 0.5, 0.25], ["Co", "2d", 0, 0.5, 0.75], ["B", "4e", 0, 0, 0.3956]], "relaxed_in": "r²SCAN", "starting_structure": "a calculated one from the Open Quantum Materials Database"}, "ground_state": {"method": "r²SCAN", "program": "dft", "energy_above_hull_meV_per_atom": 138, "magnetic_order": "ferromagnetic"}, "notes_on_the_results": {"notes": ["Spin–orbit coupling is added to the collinear state by second variation. In r²SCAN the spin moments within atomic spheres are Fe 2.08, Co 0.75, B −0.07 μB. The magnetic atoms are taken to be those of Fe and Co.", "The easy axis is c. Spins at right angles to it, along a, cost 0.133 meV per magnetic atom more, so K = 0.83 MJ/m³, to within about 0.05 from the k-points and how they are summed.", "In meV per magnetic atom, the energy along a less that along c is made of +0.155 from spin–orbit coupling in second variation with smearing, +0.001 from removing the smearing and −0.024 from the dipolar fields between the atoms (without a sample's shape). Half the change in each element's spin–orbit energy is Sc +0.001, Fe +0.170, Co −0.019, B +0.000. That splits what two elements cause together equally between them, and would add up to the first part if second order were exact.", "Orbital moments are means over a site's atoms, projected on orthogonalised (Löwdin) atomic orbitals, in second variation, and positive where parallel to the atom's spin.", "The dipolar part is summed over the spin density of the run without spin–orbit coupling. It leaves out each atom's field on itself, taking an atom to be all the points that lie nearest to it. With touching spheres as the atoms, it would be −0.023 meV per magnetic atom, in place of −0.024.", "In its projected form, r²SCAN sees the spin density only along the direction that is being tested, so a tilt of the spins away from that direction has no exchange field.", "The finest k-mesh has 6,912 points. The directions' energies are summed on it by tetrahedra, which have no smearing but converge more slowly with the k-mesh. The density, the spin and orbital moments and the elements' shares have a Gaussian smearing of 0.1 eV. The PAW data and the cutoff, of 561 eV, are the defaults of the DFT code."]}, "run_times": {"this_property": ["r²SCAN single point (5 atoms, 864 k-points, spin-polarised): 19 s on 4 vCPUs (Intel Xeon).", "NumPy and SciPy, dipolar sum over the spin density: 3 s on 4 vCPUs (Intel Xeon).", "r²SCAN single point with force-theorem magnetic anisotropy, continued from the converged state (5 atoms, 864 k-points, 6,912-point k-mesh for the non-self-consistent bands, spin-polarised): 2.1 min on 4 vCPUs (Intel Xeon).", "Together these used 10 vCPU-minutes."]}}